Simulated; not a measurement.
{"formula": "CsY(SeO4)2", "space_group": "P-3m1", "property": "point defect", "of": {"defect": "Mn on Y's site"}, "method": {"name": "r²SCAN supercell at one k-point, searched from several starting structures in PBEsol, corrected for its size, and set against HSE06's band edges", "program": "VASP 6.6.1, with our DFT code for the band edges and the permittivity, and pydefect 0.10.1 for the correction", "known_error": "Twenty-nine levels of Ti to Cu, nearly all in tetrahedral semiconductors, were 0.2 eV from measured ones on average, but both in gaps of over 3.5 eV were 0.8 too high; formation energies were 0.5 eV off for Schottky and Frenkel pairs, nearly all in halides, and a like calculation of neutral oxygen vacancies was 0.8 eV off."}, "notes": ["Charges from +4 to −2 were calculated, in a supercell of 48 atoms whose images lie 10.3 Å apart. There, at one mean-value k-point, away from Γ, VASP relaxed 34 defect structures with PBEsol, and then, with r²SCAN, the best at each charge that the defect held. A relaxation stops, often at its first step in the second functional, once it is predicted to gain under 4 meV more in the first or 8 meV in the second, and that gain is counted. One that runs out of steps may have up to 50 meV left. The size correction (after Kumagai and Oba) uses a static permittivity of 5.4 to 6.9 by axis.", "Only the nearest neighbours are listed, so longer bonds may be left out.", "The remaining notes are on the crystal's structure and ground state.", "The gap in r²SCAN is typically 20 to 30% too narrow, by our tests."], "caution": "Some of these results are doubtful; see the notes after them.", "structure": {"cell": {"a": 5.701, "c": 8.629}, "sites": [["Cs", "1a", 0, 0, 0], ["Y", "1b", 0, 0, 0.5], ["Se", "2d", "1/3", "2/3", 0.2735], ["O", "2d", "1/3", "2/3", 0.0866], ["O", "6i", 0.1773, 0.8227, 0.3408]], "relaxed_in": "r²SCAN", "starting_structure": "a calculated one from the Open Quantum Materials Database"}, "values": {"stable_charges": null, "transition_levels": null, "formation_energy_with_fermi_level_at_valence_band_top_eV": null, "formation_energy_with_fermi_level_in_mid_gap_eV": null}, "ground_state": {"method": "r²SCAN", "program": "our DFT code", "energy_above_hull_meV_per_atom": 9, "magnetic_order": "none"}, "notes_on_the_results": {"notes": ["The band edges are HSE06's, by our DFT code, 6.2 eV apart. Aligned by the mean electrostatic potential, HSE06's valence-band top lies 0.85 eV below r²SCAN's, and its conduction-band bottom 0.44 eV above r²SCAN's, whose gap is 4.86 eV with the supercell's settings. Unless it is said below, a deep level stays put while those edges move, so its depth changes by that edge's shift.", "The defect's levels aren't settled, since at a charge of −1 and −2 the whole cell rearranged. Started from the same rearrangement, the perfect supercell gains nothing that matters in PBEsol, so the rearrangement is the defect's own, and reaches too far for this cell.", "The study goes on without counting those runs of the defect, so none of the numbers below is settled. That leaves no calculated state at a charge of −1 and −2, though one there may be stable. It may lie far lower, so any formation energy below may be far too high, and any charge beyond those that were calculated is a guess. Started from the distortion around one of the defect's states, the perfect supercell falls by 0.10 eV in PBEsol, and each state's energy may hold a gain of that kind. As the Fermi level rises through the gap, the defect's charge goes from +1 to 0. (+1/0) lies 1.87 eV above the valence-band top and 4.28 eV below the conduction-band bottom.", "At a charge of +1, with three unpaired electrons and 96% of the atoms' spin on one Mn, it has 6 O at 1.93 Å, where Y had 6 O at 2.23 Å. At a charge of 0, with four unpaired electrons and 94% of the atoms' spin on one Mn, it has 6 O at 1.95 to 2.20 Å, where Y had 6 O at 2.23 Å.", "Formation energy, not settled: 1.47 eV with the Fermi level in mid-gap (−0.41 eV at the valence-band top and 1.47 eV at the conduction-band bottom), with chemical potentials, counted from the elements at 0 K, of −5.20 eV for Mn and −10.08 eV for Y, in equilibrium with solid Cs₂SeO₄ from the Materials Project, solid MnO₂ from the Materials Project, solid Mn(SeO₃)₂ from the Materials Project and solid Y₂(SeO₃)₃ (structure by analogy). By these energies the crystal can't form from O₂ at 1000 K and 1 bar (−1.10 eV for O), so the growth that needs the least of that gas is taken, whether or not it is the best. Where the energy is below zero, the defect would form until it had moved the Fermi level.", "At a charge of +1 the defect can capture an electron from the conduction-band bottom, which frees 4.28 eV. Its luminescence isn't settled, since its levels aren't, so these numbers are only for information. The atoms then move, by 10.5 amu^½ Å in mass-weighted distance, and give 1.36 eV to phonons, so the emission peaks at 2.93 eV. Of that relaxation, 0.46 eV is the correction for the cell's size, mostly for the ions' polarisation beyond it. The motion and its forces are only those within the cell. By the forces that set off that motion, the phonons' mean energy is 67 meV, and so the Huang–Rhys factor is 20. That makes the band 0.71 eV wide at half its height in the cold, and 0.76 eV at 300 K. The two states' parabolas cross 1.6 eV up, which is the classical barrier to capture without light. Any error in HSE06's gap passes into these energies.", "At a charge of +4, +2, +1, −1 and −2 at least one starting structure didn't settle, or rearranged the whole cell, and is left out. Where Mn has a partly filled d or f shell, its levels are less sure, since r²SCAN misplaces such a shell. At a charge of +2 a state with four unpaired electrons lay lowest in PBEsol, but had some of its charge in a band. So the one that was kept, with two unpaired electrons, may be an excited state, and that charge more stable than it seems.", "These further numbers aren't settled. States at a charge of −1 and −2 aren't counted, since the whole cell rearranged. If they are counted, then by r²SCAN's own states, at +4, +3, +2, +1, 0, −1 and −2, (0/−2) lies 1.47 eV below the conduction-band bottom, and the uncounted state at a charge of −1 misses being stable by 0.86 eV.", "The remaining notes are on the crystal's structure and ground state.", "The crystal lies 9 meV per atom above another structure of this formula, one from Alexandria in space group P-3."]}, "run_times": {"this_property": ["Our DFT code, r²SCAN single point (12 atoms, 48 k-points): 8 s on 4 vCPUs (Intel Xeon).", "Our DFT code, HSE06 single point with band energies (12 atoms, 36 k-points, bands at 2 k-points): 37 s on 16 vCPUs (Intel Xeon).", "Our DFT code, r²SCAN single point with band energies (12 atoms, 100 k-points, bands at 4 k-points): 11 s on 4 vCPUs (Intel Xeon).", "Our DFT code, r²SCAN DFPT Γ-point phonons, permittivity and Born charges with their ground state (12 atoms, 48 k-points, further k-points of its own for the field's response): 26 s on 16 vCPUs (Intel Xeon).", "pydefect, finite-size charge corrections, 37 runs: 2 to 4 s each on 4 vCPUs, summing to 80 s.", "Its runs, timed or not, include those on the perfect crystal, and any on an element, but not those behind its hull of competing phases."]}}